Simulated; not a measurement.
{"formula": "NaAu2", "space_group": "Fd-3m", "property": "phonon-limited electrical resistivity", "method": {"name": "Harmonic phonons and their coupling to the electrons by linear response in r²SCAN, without spin–orbit coupling, and then the Boltzmann equation, whose result our own script scales to the converged plasma energy", "program": "dft", "known_error": "In our tests it gave 0.35 to 1.6 times the measured resistivities of 37 compounds, and typically 0.85 times."}, "notes": ["The mesh of phonons stands for a supercell 11 Å wide. The electrons' smearing of 0.4 eV, with which the phonons were calculated, can hide a weak charge-density wave. For the sums over the Fermi surface, the phonons and their coupling were interpolated onto a much denser mesh.", "The wire is a square one along an edge of the cubic cell, whose walls scatter every electron diffusely. Wires in other directions may differ: in our two tests on cubic metals, they gave up to 7% more in NiAl, and about twice as much in ReO₃.", "Spin–orbit coupling is left out, which may matter with Au.", "In our tests on 20 superconductors, λ in r²SCAN was typically 1.5 times the value inferred from experiment."], "caution": "The crystal's structure or ground state is in some doubt; see the notes after the results.", "structure": {"origin_choice": 2, "cell": {"a": 7.846}, "sites": [["Na", "8a", 0.125, 0.125, 0.125], ["Au", "16d", 0.5, 0.5, 0.5]], "relaxed_in": "r²SCAN", "starting_structure": "a measured one from the Crystallography Open Database"}, "values": {"resistivity_300K_microohm_cm": 10, "resistivity_rise_300K_percent_per_K": 0.34, "resistivity_77K_microohm_cm": 2.3, "resistivity_of_8nm_wire_along_best_of_three_axes_300K_microohm_cm": 33, "current_weighted_mean_free_path_300K_nm": 15, "drude_lifetime_300K_fs": 14, "electronic_thermal_conductivity_by_wiedemann_franz_300K_W_per_m_K": 71, "plasma_energy_eV": 5.8, "root_mean_square_fermi_speed_1e6_m_per_s": 1.04, "states_of_both_spins_at_fermi_level_per_eV_per_atom": 0.24, "electron_phonon_coupling_lambda": 0.3, "transport_electron_phonon_coupling": 0.3, "phonon_energy_below_which_half_of_the_transport_coupling_lies_meV": 7.0, "phonon_energy_below_which_half_of_the_resistivity_at_77K_lies_meV": 6.8}, "ground_state": {"method": "r²SCAN", "program": "dft", "energy_above_hull_meV_per_atom": 0, "magnetic_order": "none"}, "notes_on_the_results": {"notes": ["In μΩ cm, the resistivity is 1207 times the transport coupling, λ_tr, over the square of the plasma energy in eV, times 0.99 for how fully 300 K excites the phonons, and times 0.99 for the rest: the current favours the states that scatter least, and the bands change within kT of the Fermi level. The rise with temperature and the value at 77 K are by Ziman's formula, which at 77 K lay 10 to 80% above the full Boltzmann equation in our tests.", "The mean free path isn't scaled to the converged plasma energy, and its convergence with the mesh for the Fermi surface wasn't checked. With an eighth of the points on the mesh for the Fermi surface, the resistivity comes out 10% higher, and the wire's differs by 3%. That is usually mostly the coarser mesh's own error, and no error bar. The full mesh's density of states is within 3% of the converged one. The phonons' own mesh wasn't refined.", "The remaining notes are on the crystal's structure and ground state.", "Learned potentials relaxed some other structures of this formula and put them higher, and DFT didn't calculate them, so one may still be lower."]}, "run_times": {"this_property": ["r²SCAN single point, 2 runs (6 atoms): 6 s (4×4×4 k-mesh) and 9 s (9×9×9 k-mesh) on 4 vCPUs (Intel Xeon).", "r²SCAN relaxation (6 atoms, 7×7×7 k-mesh, 2 steps): 11 s on 4 vCPUs (Intel Xeon).", "r²SCAN DFPT electron–phonon coupling with its ground state, Boltzmann resistivity and Eliashberg equations (6 atoms, 6×6×6 k-mesh, 2×2×2 q-mesh, 16×16×16 fine k- and q-mesh): 9.3 min on 16 vCPUs (Intel Xeon).", "Together these used 2.5 vCPU-hours."]}}